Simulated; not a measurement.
{"fragment": "CH3NH2", "formula": "CH5N", "face": "MnP-type RhSi(011)", "about": "Part of a network of reactions for the thermal atomic layer deposition of RhSi on itself. The slab was cut from the crystal at rev-vdW-DF2's lattice (a = 5.570, b = 3.107, c = 6.393 Å), and is 7.0 Å thick, with its lowest 50% of atoms held and Si outermost. In rev-vdW-DF2 it had the lowest surface energy of 38 endings of 9 low-index faces that aren't polar, each in its smallest cell, at chemical potentials midway between those of the film's equilibria with its two neighbouring solids. In rev-vdW-DF2's tests of this slab with Cl, CO and an adatom, a finer k-mesh than the energies' moved an energy of adsorption by up to 0.02 eV (1.2%), and more held layers by 0.05 eV (3.8%), where the percentages are of those energies' mean size. The film is taken to be this form of the crystal, though it may grow in another, or be amorphous.", "method": "Plane-wave PAW DFT. rev-vdW-DF2 made the structures and vibrations, from starts that learned potentials proposed, and r²SCAN+rVV10, optB88-vdW and RPBE are single points on those structures. optB88-vdW is close kin to rev-vdW-DF2, so their agreement shows little, and RPBE has no dispersion, so it binds large fragments too weakly. A star marks what is adsorbed. Each fragment is alone in its cell on a clean face, where a film that grows is crowded and rough. Energies are electronic, with no zero-point energy unless they say so. The slab is Rh48Si48, with its lowest 48 atoms held, in a cell of 1.58 nm² by 25 Å, with a dipole correction. Its k-mesh is 2×2 shifted for structures and 2×2 shifted for energies, which are extrapolated from a Gaussian smearing of 0.2 eV. Each energy had a search for lower electronic states. rev-vdW-DF2's also tested for a magnet, and the other methods have spin only where it found one. Free molecules and solids were relaxed in rev-vdW-DF2 too, in cells and meshes of their own, and each method has one cutoff for them and the slab. Atoms count as bonded within 1.22 times the sum of their covalent radii plus 0.1 Å, and hollows of different stacking aren't told apart. Wavenumbers are with the slab held still, so by the reduced mass the stretch of a bond to one of its atoms is too low, by up to about half where that atom is much the lighter.", "search": "The learned potential PET-MAD relaxed 40 starts, which were made by docking it at random sites. It then tried 16 changes to the lowest. Another learned potential relaxed 96 more starts. DFT relaxed 5 of the proposed structures.", "known_errors": ["Against 9 binding energies of H, O and small molecules on Ru, Rh and Ir, derived from measurements, the mean absolute error was 0.33 eV (29% of the mean size) in rev-vdW-DF2, 0.49 (43%) in r²SCAN+rVV10, 0.33 (29%) in optB88-vdW and 0.29 (25%) in RPBE. In rev-vdW-DF2, all of them were too strong. RPBE's error is mostly that of NH₃ and two alkanes, which it binds too weakly or not at all. In rev-vdW-DF2, 7 differences between them of over 0.2 eV (0.61 on average) were 25% off, and 100% had the right sign. So rev-vdW-DF2 missed our pass mark (0.2 eV and 25%, with differences under 50% off and 85% right in sign). Trends between faces are barely tested. No measured case had a halogen, a precursor or a large ligand, or was on Mo or a compound.", "A random 75 early fragments were searched again, about three times as hard and from another seed. In rev-vdW-DF2 that found a state over 0.1 eV lower (3% of a mean formation energy) in 6 of them, by at most 0.8 eV. The larger ones among them had had about 50 to 65 starts on PET-MAD, where later ones have 112."], "adsorption_energy_eV": {"reaction": "CH3NH2(g) → CH3NH2*", "rev-vdW-DF2": -1.45, "r²SCAN+rVV10": -1.62, "optB88-vdW": -1.45, "RPBE": -0.82, "range": "0.80 eV, 60% of their mean size (0.17 eV without RPBE)", "signs": "agree"}, "formation_energy_eV": {"reaction": "CH4(g) + NH3(g) → CH3NH2* + H2(g)", "rev-vdW-DF2": -0.41, "r²SCAN+rVV10": -0.47, "optB88-vdW": -0.42, "RPBE": 0.34, "range": "0.81 eV, 198% of their mean size (0.06 eV without RPBE)", "signs": "differ, but only by RPBE's"}, "desorption": {"about": "Whole, by detailed balance with an ideal gas, assuming that every collision sticks with no barrier, on 15 sites a nm². It may react sooner. The adsorbate's atoms vibrate harmonically on a rigid slab, with imaginary modes and those under 50 cm⁻¹ raised to that, which understates the entropy of what is loosely bound.", "°C": [200, 300, 400], "rev-vdW-DF2_zero_point_change_on_adsorbing_eV": 0.09, "free_energy_of_adsorption_at_10_Pa_eV": {"rev-vdW-DF2": [-0.18, 0.07, 0.31], "r²SCAN+rVV10": [-0.35, -0.11, 0.14], "optB88-vdW": [-0.18, 0.07, 0.31], "RPBE": [0.45, 0.69, 0.94]}, "log10_rate_constant_per_s": {"rev-vdW-DF2": [2.3, 4.7, 6.4], "r²SCAN+rVV10": [0.4, 3.2, 5.1], "optB88-vdW": [2.3, 4.7, 6.4], "RPBE": [8.9, 10.2, 11.1], "range": [8.5, 7.0, 6.0], "range_without_RPBE": [1.9, 1.5, 1.3]}}, "in_rev-vdW-DF2": {"bonded": "N to 1 Si", "bonds_to_the_slab_Å": {"N5–Si(s)": [1.97]}, "own_bonds_Å": {"C1–H2": 1.1, "C1–H3": 1.1, "C1–H4": 1.1, "C1–N5": 1.49, "N5–H6": 1.03, "N5–H7": 1.03}, "bader_charge_e": -0.0, "bader_charges_e": {"C1": 0.27, "H2": 0.06, "H3": 0.05, "H4": 0.02, "N5": -1.19, "H6": 0.39, "H7": 0.39}, "work_function_eV": {"clean": 4.84, "with_it": 4.01}, "largest_move_of_a_slab_atom_Å": 0.09, "wavenumbers_cm-1": "34 76 105 214 223 381 671 960 984 1019 1213 1280 1398 1439 1442 1562 2949 3032 3043 3295 3367", "structure_Å": "C1 0.00 0.00 2.55; H2 -0.07 -1.03 2.17; H3 0.91 0.46 2.14; H4 0.02 0.01 3.65; N5 -1.17 0.77 2.04; H6 -1.13 1.75 2.37; H7 -2.05 0.37 2.40; Si(s) -1.37 0.87 0.08"}, "run_times": ["a search for a fragment's poses with the learned potential PET-MAD (103 atoms): 138 s on 16 vCPUs (Intel Xeon).", "relaxations with a learned potential, and not DFT (103 atoms): 14 s on one shared H100.", "rev-vdW-DF2 relaxation of a slab, 6 runs (96 to 103 atoms): 34 to 463 s each on 16 vCPUs (AMD EPYC, Intel Xeon).", "rev-vdW-DF2 single point on a slab, with a search for lower electronic states, 3 runs (96 to 103 atoms): 30 to 288 s each on 16 vCPUs (AMD EPYC).", "r²SCAN+rVV10 single point on a slab, with a search for lower electronic states, 2 runs (96 to 103 atoms): 138 to 179 s each on 16 vCPUs (AMD EPYC).", "optB88-vdW single point on a slab, with a search for lower electronic states, 2 runs (96 to 103 atoms): 26 to 61 s each on 16 vCPUs (AMD EPYC).", "RPBE single point on a slab, with a search for lower electronic states, 2 runs (96 to 103 atoms): 19 to 128 s each on 16 vCPUs (AMD EPYC, Intel Xeon).", "rev-vdW-DF2 force constants of an adsorbate by finite differences in the DFT code, 2 runs (103 atoms): 518 to 824 s each on 16 vCPUs (AMD EPYC)."]}